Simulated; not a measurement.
{"series": "CH3N(CH)NH2*, on the clean faces of conductors", "what_changes": "the face", "about": "These values are gathered from the members' own records, and the series may have further members that aren't given here. A pair of members is compared in the methods that have both. The methods disagree on it if two put it in opposite orders, each by more than any stated margin, and it's otherwise too close to tell if one is within that margin. Signs are counted likewise. A percentage is null where the mean size is within the margin. Agreement between methods doesn't show that they're right.", "quantities": [{"quantity": "the energy of 2 CH4(g) + 2 NH3(g) → CH3N(CH)NH2* + 4 H2(g), in eV", "methods_and_checks": ["Plane-wave PAW DFT. rev-vdW-DF2 made the structures and vibrations, from starts that learned potentials proposed, and r²SCAN+rVV10, optB88-vdW and RPBE are single points on those structures. optB88-vdW is close kin to rev-vdW-DF2, so their agreement shows little, and RPBE has no dispersion, so it binds large fragments too weakly. A star marks what is adsorbed. Each fragment is alone in its cell on a clean face, where a film that grows is crowded and rough. Energies are electronic, with no zero-point energy unless they say so. Against 9 binding energies of H, O and small molecules on Ru, Rh and Ir, derived from measurements, the mean absolute error was 0.33 eV (29% of the mean size) in rev-vdW-DF2, 0.49 (43%) in r²SCAN+rVV10, 0.33 (29%) in optB88-vdW and 0.29 (25%) in RPBE. In rev-vdW-DF2, all of them were too strong. RPBE's error is mostly that of NH₃ and two alkanes, which it binds too weakly or not at all. In rev-vdW-DF2, 7 differences between them of over 0.2 eV (0.61 on average) were 25% off, and 100% had the right sign. So rev-vdW-DF2 missed our pass mark (0.2 eV and 25%, with differences under 50% off and 85% right in sign). Trends between faces are barely tested. No measured case had a halogen, a precursor or a large ligand, or was on Mo or a compound."], "members": [{"member": "Co(0001)", "rev-vdW-DF2": 2.89, "r²SCAN+rVV10": 3.29, "optB88-vdW": 2.95, "RPBE": 4.73}, {"member": "Ni(111)", "rev-vdW-DF2": 2.83, "r²SCAN+rVV10": 3.21, "optB88-vdW": 2.82, "RPBE": 4.39}, {"member": "Rh(111)", "rev-vdW-DF2": 2.4, "r²SCAN+rVV10": 2.57, "optB88-vdW": 2.44, "RPBE": 4.23}, {"member": "Ru(0001)", "rev-vdW-DF2": 2.14, "r²SCAN+rVV10": 2.38, "optB88-vdW": 2.2, "RPBE": 3.97}, {"member": "W(110)", "rev-vdW-DF2": 1.39, "r²SCAN+rVV10": 1.51, "optB88-vdW": 1.46, "RPBE": 3.06}], "agreement": {"margin": 0.05, "all methods but RPBE": {"on_each_member's_sign": {"agree": 5, "disagree": 0}, "on_each_pair's_order": {"agree": 10, "disagree": 0}}, "all methods": {"on_each_member's_sign": {"agree": 5, "disagree": 0}, "on_each_pair's_order": {"agree": 10, "disagree": 0}}, "r²SCAN+rVV10 against rev-vdW-DF2": {"on_each_member's_sign": {"agree": 5, "disagree": 0}, "on_each_pair's_order": {"agree": 10, "disagree": 0}, "mean_difference": 0.262, "mean_absolute_difference_as_percent_of_the_mean_size": 11.2, "mean_absolute_difference_in_changes_between_members_as_percent_of_their_mean_size": 20.9}, "optB88-vdW against rev-vdW-DF2": {"on_each_member's_sign": {"agree": 5, "disagree": 0}, "on_each_pair's_order": {"agree": 10, "disagree": 0}, "mean_difference": 0.044, "mean_absolute_difference_as_percent_of_the_mean_size": 2.1, "mean_absolute_difference_in_changes_between_members_as_percent_of_their_mean_size": 4.9}, "RPBE against rev-vdW-DF2": {"on_each_member's_sign": {"agree": 5, "disagree": 0}, "on_each_pair's_order": {"agree": 10, "disagree": 0}, "mean_difference": 1.75, "mean_absolute_difference_as_percent_of_the_mean_size": 74.9, "mean_absolute_difference_in_changes_between_members_as_percent_of_their_mean_size": 19.5}}}]}